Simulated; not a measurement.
{"formula": "Ag3PSe4", "space_group": "I-42m", "property": "relaxed structure and formation energy", "method": {"name": "r²SCAN+rVV10", "program": "dft", "known_error": "On compounds with a large volume per atom in our tests, it missed measured formation enthalpies by 0.06 eV per atom and volumes by 1.7% on average. Its competing phases and elements may have used any of our builds. Put on one zero, their energies agreed within 0.13 meV per atom in nine of ten, but about one magnetic run in fifty ended in another state."}, "notes": ["The hull is built from a list of measured and predicted phases of these elements, in the same method. Most of those were relaxed by a learned potential and then loosely by DFT, which in a few left the potential's cell as it was.", "In our tests the cohesive energies of 22 transition metals missed by 0.4 eV per atom on average, and a compound carries its elements' errors in proportion.", "A label such as Ag1 counts that element's sites, in the structure's order.", "The formation energy is relative to fcc Ag, black P (measured enthalpies usually start from red P or else from white P, which lies higher) and trigonal Se.", "r²SCAN+rVV10 puts Cu's and Ag's filled d levels too high, so such a compound's gap is typically 0.6 to 1.1 eV too narrow, and can close."], "caution": "Some of these results are doubtful; see the notes after them.", "values": {"formation_energy_eV_per_atom": -0.109, "energy_above_hull_meV_per_atom": 41, "cohesive_energy_eV_per_atom": 3.09, "band_gap_eV": 0.62, "gap_is_direct": false, "least_direct_gap_eV": 0.74, "density_g_per_cm3": 5.64, "volume_Å3_per_atom": 24.67, "magnetic_order": "none", "dimensions_of_bonding": 3, "is_polar": false, "nearest_neighbours_Å": {"P–Se": 2.23, "Ag–Se": 2.61}, "neighbours": {"Ag1": "4 Se at 2.69 Å [AgSe₄ tetrahedron, angles 103 to 123°]", "Ag2": "4 Se at 2.61 Å [AgSe₄ tetrahedron]", "P": "4 Se at 2.23 Å", "Se": "1 P at 2.23 Å and 3 Ag (2 at 2.61 and 1 at 2.69 Å)"}, "lowest_mixture_of_other_formulas": [{"formula": "Ag2PSe3", "space_group": "P2_12_12_1", "share_of_atoms": 0.643, "formation_energy_eV_per_atom": -0.162, "structure_is_from": "the Materials Project"}, {"formula": "Ag7PSe6", "space_group": "P2_13", "share_of_atoms": 0.25, "formation_energy_eV_per_atom": -0.146, "structure_is_from": "the Materials Project"}, {"formula": "AgSe2", "space_group": "Pa-3", "share_of_atoms": 0.107, "formation_energy_eV_per_atom": -0.088, "structure_is_by_analogy": true}], "energy_above_that_mixture_meV_per_atom": 41}, "structure": {"cell": {"a": 5.931, "c": 11.221}, "sites": [["Ag", "2a", 0, 0, 0], ["Ag", "4d", 0, 0.5, 0.25], ["P", "2b", 0, 0, 0.5], ["Se", "8i", 0.2183, 0.2183, 0.386]], "relaxed_in": "r²SCAN+rVV10", "before_relaxation": {"source": "a calculated one from the Open Quantum Materials Database", "space_group": "I-42m", "cell": {"a": 5.984, "c": 11.564}, "sites": [["Ag", "2a", 0, 0, 0], ["Ag", "4d", 0, 0.5, 0.25], ["P", "2b", 0, 0, 0.5], ["Se", "8i", 0.2186, 0.2186, 0.3863]]}}, "notes_on_the_results": {"notes": ["A learned potential took the relaxation's first steps, and DFT finished it. Its relaxation looked for no distortion of lower symmetry, except any that an order of spins or orbitals brings. A separate calculation of its harmonic phonons, in the same method, gave an imaginary mode. That may mean that the crystal would distort at 0 K. These values are for the structure as given.", "With a gap as narrow as this crystal's, r²SCAN+rVV10 can put the wrong valley lowest, as it does in Ge.", "Through its 4 Se, each Ag shares corners with 8 Ag (Ag–Se–Ag 101 to 107°) and 4 P. Through its 4 Se, P shares corners with 12 Ag.", "Another structure of this formula, one from the Materials Project in space group Pmn2_1, lies 26 meV per atom below the crystal. That structure has a formation energy of −0.135 eV per atom and 23.8 Å³ per atom, and is listed with 16 atoms in its primitive cell. On its own mesh of k-points, that structure's gap is 0.9 eV in r²SCAN+rVV10 (a full calculation, which looks between those k-points, may find it up to 1 eV narrower, or closed). The Materials Project or the COD lists a sample in that space group.", "No moments survive from a start with parallel spins.", "The band gap is indirect, from a point near k = (0.58, 0, 0) to Γ. The least direct gap lies at Γ. Here k is in the reciprocal axes of the conventional cell."]}, "run_times": {"relaxation_and_ground_state": ["The learned potential PET-MAD, first guess at the structure, which DFT may not use (8 atoms): 11 s on 4 vCPUs (AMD EPYC).", "r²SCAN+rVV10 single point, 3 runs (8 atoms): from 13 s (75 k-points, spin-polarised) to 20 s (256 k-points) on 4 vCPUs (AMD EPYC), summing to 48 s.", "r²SCAN+rVV10 relaxation (8 atoms, 5×5×5 k-mesh, 5 steps): 19 s on 4 vCPUs (AMD EPYC).", "r²SCAN+rVV10 single point with band energies, 2 runs (8 atoms, 147 k-points): 20 s (bands at 20 k-points) and 23 s (bands at 70 k-points) on 4 vCPUs (AMD EPYC).", "Together these used 8.1 vCPU-minutes."]}}